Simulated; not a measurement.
{"formula": "Cu3PSe2S2", "space_group": "Pmn2_1", "property": "surface energy and band edges", "of": {"face": "(1 0 0)", "termination": "half a plane of Cu, with S at 0.13 Å beneath it as cut"}, "method": {"name": "r²SCAN on a slab, with HSE06 for the band edges that are marked so", "program": "dft", "known_error": "In our tests on ten faces, ionisation energies were on average 0.4 eV off in HSE06 and 0.8 in r²SCAN, and up to 1.1 and 1.7 too low (MgO), and seven faces' affinities 0.3 and 0.4 eV off on average, and up to 0.9 and 1.2; the surface energy is untested."}, "notes": ["The cut leaves half of one plane on each side, and a face that ends in a whole plane can have very different values.", "The cut breaks 9.9 Cu–S (2.27 to 2.32 Å) and 4.9 Cu–Se (2.42 Å) bonds per nm², for the two new faces together.", "The slab is bare and stoichiometric. A learned potential (PET-OMat) chose its cut and starting positions, from which r²SCAN relaxed it, with its middle held. A reconstruction may have been missed.", "The remaining notes are on the crystal's structure and ground state.", "r²SCAN puts Cu's and Ag's filled d levels too high, so such a compound's gap is typically 0.6 to 1.1 eV too narrow, and can close."], "caution": "Some of these results are doubtful; see the notes after them.", "values": {"surface_energy_J_per_m2": 0.42, "ionisation_energy_eV": 5.61, "electron_affinity_eV": 4.81, "ionisation_energy_hse06_eV": 6.19, "electron_affinity_hse06_eV": 4.61, "gap_at_face_eV": 0.81, "tensile_surface_stress_averaged_over_directions_N_per_m": 0.7, "outer_atoms_move_out_from_slab_middle_A": {"Cu": -1.98}}, "structure": {"cell": {"a": 7.371, "b": 6.509, "c": 6.238}, "sites": [["Cu", "2a", 0, 0.1721, 0], ["Cu", "4b", 0.2476, 0.3406, 0.4621], ["P", "2a", 0, 0.8188, 0.492], ["Se", "2a", 0, 0.1435, 0.6127], ["Se", "2a", 0, 0.8241, 0.1311], ["S", "4b", 0.2348, 0.6623, 0.6016]], "relaxed_in": "r²SCAN", "starting_structure": "a calculated one from the Materials Project", "slab": {"atoms": 48, "thickness_A": 22.1, "surface_cell": {"a": 6.24, "b": 6.51, "gamma": 90.0}}}, "ground_state": {"method": "r²SCAN", "program": "dft", "energy_above_hull_meV_per_atom": 19, "magnetic_order": "none"}, "notes_on_the_results": {"notes": ["Relaxing forms new Cu–Cu bonds of 2.47 Å.", "It moves Cu atoms by up to 2.5 Å, so the values are of a face that has rearranged, and may no longer end as it was cut.", "Another cut of this face gives 0.34 J/m², as the mean of its two sides.", "Another cut of this face, which the learned potential puts about as low or lower, wasn't calculated to the end or failed a check."]}, "run_times": {"this_property": ["The learned potential PET-OMat, first guess at the structure, which DFT may not use (16 atoms): 7 s on 4 vCPUs (AMD EPYC).", "The learned potential PET-OMat, screening and relaxations of candidate slabs, 3 runs (at most 128 atoms): from 42 s (1 face) to 6.1 min (14 faces) on 16 vCPUs, summing to 8.8 min.", "r²SCAN relaxation in a fixed cell, 9 runs (cell with vacuum): from 27 s (32 atoms, 12 k-points, 6 steps) to 2.5 min (48 atoms, 36 k-points, 7 steps) on 16 vCPUs (AMD EPYC), summing to 10 min.", "r²SCAN single point, 16 runs: from 18 s (48 atoms, 6 k-points, cell with vacuum) to 6.5 min (96 atoms, 45 k-points, cell with vacuum) on 16 vCPUs (AMD EPYC), summing to 22 min.", "r²SCAN single point, 6 runs: from 29 s (16 atoms, 5×5×5 k-mesh) to 65 s (32 atoms, 20 k-points, cell with vacuum) on 4 vCPUs (AMD EPYC), summing to 3.9 min.", "r²SCAN single point with band energies, 3 runs (cell with vacuum): from 52 s (48 atoms, 20 k-points, bands at 16 k-points) to 2.3 min (80 atoms, 15 k-points, bands at 14 k-points) on 16 vCPUs (AMD EPYC), summing to 4.7 min.", "r²SCAN single point with band energies, 2 runs (16 atoms, bands at 1 k-point): 20 s (54 k-points) and 22 s (64 k-points) on 4 vCPUs (AMD EPYC).", "HSE06 single point with band energies (16 atoms, 54 k-points, bands at 3 k-points): 57 s on 16 vCPUs (AMD EPYC).", "HSE06 single point, 4 runs (cell with vacuum): from 79 s (32 atoms, 9 k-points) to 3.7 min (32 atoms, 16 k-points) on 16 vCPUs (AMD EPYC), summing to 8.8 min.", "Together these used 15 vCPU-hours.", "These runs were for 5 cuts of its faces together."]}}